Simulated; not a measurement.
{"property": "how strain changes a hop's barrier", "host": "anatase TiO2", "formula": "TiO2", "defect": "an interstitial Mn", "symbol": "Mn_i", "method": "Plane-wave PAW DFT, in a supercell of 162 sites with one k-point away from Γ, Gaussian smearing of 0.01 eV and no symmetry, at 0 K and without vibrations, dispersion or spin–orbit coupling. The starts are the lowest form and the highest saddle of the lowest path for long-range travel that a search with elastic bands had found in r²SCAN, without strain and with an older build. r²SCAN relaxed the atoms to 0.005 eV/Å without strain, and to 0.01 at each strain of the series. The saddle, to twice those forces, came from a minimum-mode search that tested its curvature and order once but not its ends, and was mostly followed by relaxations across that mode and our own Newton steps along it. HSE06 and PBEsol each moved the atoms again, without strain. Each method has its own lattice and elastic constants, and its cutoff's middle is 570 eV in r²SCAN, 510 eV in HSE06 and 510 eV in PBEsol. Each relaxed cell was searched for lower electronic states, with an open shell's net spin held. A strained one starts from the unstrained structure and magnetic order, so another form may come lower under strain. Dipoles come from the stress less the perfect supercell's, averaged over the defect's own symmetry. Charged formation energies have Kumagai and Oba's correction, with r²SCAN's static permittivity and its slope in the strain. Their dipoles take the band edge's own slope, in place of the program's estimated offset. A barrier is a plain difference of energies.", "known_error": "This kind missed its check against measurements. The main methods missed five measured migration volumes, all small, by 93% of their mean size on average. Only one was in a host with a gap, germanium, where r²SCAN has the right sign but over twice the size. No saddle's anisotropy was checked. A migration volume can depend on the supercell's size, mostly in oxides and Ge. In r²SCAN a larger supercell changed 13 of 77 migration volumes by over 10% and 0.5 Å³, with a median of 19% among those. Ten of them were among the 32 in oxides, and two among the five in Ge.", "definitions": "Strain and stress are positive in tension. The conventional cell's a lies along x and its b in the plane of x and y, and tensors are listed as xx, yy, zz, yz, xz and xy. The elastic dipole is minus the formation energy's slope in the strain, with the atoms' chemical potentials fixed. The relaxation volume is that energy's slope in the pressure, where 1 Å³ is 6.24 meV/GPa. It's the crystal's change of volume at a fixed number of sites. An atom's listed neighbours are only its nearest, and may leave out bonds that are over about a tenth longer. A charged defect's values depend on where its electrons go, and have the Fermi level tied to the valence band's top unless they name the conduction band. Where a strain splits either edge, dipoles and slopes take its mean. The barrier is the saddle's energy over the lowest form's, which needn't lie beside it, and leaves out the defect's formation. The migration dipole is the saddle's less the mean over the lowest form's orientations, and a positive migration volume means that pressure raises the barrier. Under biaxial strain the crystal is a film on the named plane with a free face, and under uniaxial stress a bar along the named direction with free sides, both by linear elasticity. Slopes are for the printed orientation under each equivalent plane or direction. The series takes at each sign the one that lowers the energy most, as if the defect could turn, and does so for the form and the saddle separately, so it gives the easiest copy of this hop, which needn't be enough for long-range travel. The barrier's slopes hold only while a strain splits the lowest form's orientations by less than kT.", "notes": ["This host's static permittivity grows quickly under tension, and its inverse is extrapolated linearly, so charged states' values there are less sure.", "This charge needn't be the stable one at a given Fermi level.", "All the methods share a supercell and k-point that needn't have the host's symmetry. Where an unpaired electron has nearly equal orbitals to choose from, that can pick one or turn the dipole."], "host_crystal": {"space_group": "I4_1/amd", "a_b_c_Å": {"r²SCAN": [3.777, 3.777, 9.581], "HSE06": [3.759, 3.759, 9.586], "PBEsol": [3.77, 3.77, 9.553]}, "volume_per_atom_Å3": {"r²SCAN": 11.39, "HSE06": 11.29, "PBEsol": 11.31}, "bulk_modulus_GPa": {"r²SCAN": 189, "HSE06": 201, "PBEsol": 181}, "elastic_constants_in_r²SCAN_GPa": {"C11": 363, "C12": 159, "C13": 152, "C33": 209, "C44": 51, "C66": 65}, "band_gap_eV": {"r²SCAN": 2.52, "HSE06": 3.71, "PBEsol": 2.1}, "gap_under_pressure_meV_per_GPa": {"r²SCAN": -3.4, "HSE06": -1.3, "PBEsol": -7.5}}, "lowest_form": {"charge": 3, "net_spin_μB": 4, "structure_in_r²SCAN": {"point_group_within_0.04_Å": "mm2", "in_words": "One Mn lies between the sites, with 4 O at 1.85 to 1.88 Å. The largest moments, in μB, are 3.48 on Mn.", "nearest_atoms_Å": ["Mn 0.00 0.00 0.00", "O 1.85 0.00 0.09", "O -1.85 0.00 0.08", "O 0.00 -1.80 -0.53", "O 0.00 1.80 -0.52"]}, "Bader_charges_and_volumes_in_r²SCAN": "Mn +1.73 e and 8.4 Å³; the perfect host's O -1.19 e and 13.6 Å³; the perfect host's Ti +2.37 e and 6.9 Å³", "elastic_dipole_eV": {"r²SCAN": [18.4, 17.5, 9.5, 0.0, 0.0, 0.0], "HSE06": [18.8, 18.4, 9.8, 0.0, 0.0, 0.0], "PBEsol": [17.1, 16.3, 9.5, 0.0, 0.0, 0.0]}, "relaxation_volume_Å3": {"r²SCAN": 10.5, "HSE06": 10.5, "PBEsol": 10.3}, "relaxation_volume_with_the_Fermi_level_at_the_conduction_band_Å3": {"r²SCAN": 8.8, "HSE06": 9.9, "PBEsol": 6.7}}, "saddle": {"charge": 3, "net_spin_μB": 4, "structure_in_r²SCAN": {"point_group_within_0.04_Å": "1", "in_words": "One Mn lies between the sites, with 4 O at 1.82 to 1.97 Å. The largest moments, in μB, are 3.44 on Mn.", "nearest_atoms_Å": ["Mn 0.00 0.00 0.00", "O 0.00 1.20 -1.37", "O 0.01 -0.79 1.67", "O 1.75 -0.64 -0.56", "O -1.76 -0.65 -0.58"]}, "Bader_charges_and_volumes_in_r²SCAN": "Mn +1.74 e and 7.9 Å³", "elastic_dipole_eV": {"r²SCAN": [23.5, 11.6, 12.6, -0.3, 0.1, 0.4], "HSE06": [24.5, 12.5, 12.8, -0.4, 0.2, 0.4], "PBEsol": [21.4, 11.2, 12.2, -0.3, 0.4, 0.6]}, "relaxation_volume_Å3": {"r²SCAN": 12.1, "HSE06": 12.0, "PBEsol": 11.9}, "relaxation_volume_with_the_Fermi_level_at_the_conduction_band_Å3": {"r²SCAN": 10.4, "HSE06": 11.3, "PBEsol": 8.3}}, "hop": {"largest_moves_between_its_ends": "Mn by (0.0, -1.9, -2.4) Å", "barrier_eV": {"r²SCAN": 0.96, "HSE06": 1.0, "PBEsol": 0.83}, "migration_dipole_eV": {"r²SCAN": [5.5, -6.3, 3.1, -0.3, 0.1, 0.4], "HSE06": [5.9, -6.1, 3.1, -0.4, 0.2, 0.4], "PBEsol": [4.7, -5.5, 2.7, -0.3, 0.4, 0.6]}, "migration_volume_Å3": {"r²SCAN": 1.6, "HSE06": 1.5, "PBEsol": 1.6}, "slopes_of_the_barrier": {"meV_per_%_of_biaxial_strain": {"(0 0 1)": {"r²SCAN": 53, "HSE06": 44, "PBEsol": 49}}, "meV_per_%_of_strain_under_uniaxial_stress": {"[1 0 0]": {"r²SCAN": -49, "HSE06": -55, "PBEsol": -40}, "[0 1 0]": {"r²SCAN": 92, "HSE06": 90, "PBEsol": 80}}}, "classical_rates_with_an_assumed_prefactor_of_1e13_per_s": {"at_400_°C": {"log10_of_hops_per_s": {"r²SCAN": 5.8, "HSE06": 5.5, "PBEsol": 6.8}, "factor_at_1_GPa_of_pressure": {"r²SCAN": 0.84, "HSE06": 0.85, "PBEsol": 0.84}, "range_of_the_methods_in_decades": 1.2}}}, "agreement_of_the_methods": "Each of the defect's volumes and slopes has 3 methods. Of the 8 that aren't close to zero, they agree on every sign, and their range is a median 14% of the largest size.", "series_in_r²SCAN": {"hydrostatic_pressure": {"volume_change_%": [-1.5, 0.0, 1.5], "pressure_GPa": [2.9, 0.0, -2.78], "lowest_form": {"mean_distance_from_Mn_to_its_4_nearest_O_Å": [1.857, 1.862, 1.871]}, "saddle": {"mean_distance_from_Mn_to_its_4_nearest_O_Å": [1.893, 1.896, 1.899]}, "barrier_eV": [0.985, 0.956, 0.931]}, "biaxial_strain_on_(0 0 1)": {"strain_%": [-2.0, -1.0, 0.0, 1.0, 2.0], "stress_GPa": [-5.89, -2.97, 0.0, 3.04, 6.17], "volume_change_per_unit_strain": 0.54, "lowest_form": {"mean_distance_from_Mn_to_its_4_nearest_O_Å": [1.864, 1.865, 1.862, 1.862, 1.865]}, "saddle": {"mean_distance_from_Mn_to_its_4_nearest_O_Å": [1.896, 1.895, 1.896, 1.899, 1.902]}, "barrier_eV": [0.852, 0.905, 0.956, 1.008, 1.059]}, "uniaxial_stress_along_[1 0 0]_unless_another_is_named": {"strain_%": [-1.0, 0.0, 1.0], "stress_GPa": [-2.46, 0.0, 2.42], "volume_change_per_unit_strain": 0.22, "lowest_form": {"direction": ["[0 1 0]", null, "[1 0 0]"], "mean_distance_from_Mn_to_its_4_nearest_O_Å": [1.863, 1.862, 1.864]}, "saddle": {"direction": ["[0 1 0]", null, "[1 0 0]"], "mean_distance_from_Mn_to_its_4_nearest_O_Å": [1.896, 1.896, 1.898]}, "barrier_eV": [0.869, 0.956, 0.916]}}, "run_times": ["r²SCAN relaxation and search for lower states of the perfect supercell, in the DFT code (162 atoms): 199 s on 8 vCPUs (AMD EPYC).", "r²SCAN relaxation and search for lower states, in the DFT code (163 atoms): 720 s on 8 vCPUs (Intel Xeon).", "r²SCAN relaxations and searches for lower states under strain of the perfect supercell, in the DFT code, 4 runs (162 atoms): 384 to 749 s each on 8 vCPUs (AMD EPYC).", "r²SCAN relaxations and searches for lower states under strain, in the DFT code (163 atoms): 3,564 s on 8 vCPUs (Intel Xeon).", "r²SCAN saddle search and search for lower states, in the DFT code (163 atoms): 3,908 s on 8 vCPUs (Intel Xeon).", "r²SCAN saddle searches and searches for lower states under strain, in the DFT code (163 atoms): 6,616 s on 8 vCPUs (Intel Xeon).", "HSE06 relaxation and search for lower states of the perfect supercell, in the DFT code (162 atoms): 39 s on one H200.", "HSE06 relaxation and search for lower states, in the DFT code (163 atoms): 33 s on one H100.", "HSE06 saddle search and search for lower states, in the DFT code (163 atoms): 46 s on one H100.", "PBEsol relaxation and search for lower states of the perfect supercell, in the DFT code (162 atoms): 100 s on 8 vCPUs (AMD EPYC).", "PBEsol relaxation and search for lower states, in the DFT code (163 atoms): 542 s on 8 vCPUs (Intel Xeon).", "PBEsol saddle search and search for lower states, in the DFT code (163 atoms): 608 s on 8 vCPUs (Intel Xeon)."]}